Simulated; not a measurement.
{"formula": "MnAu3", "space_group": "I4/mmm", "property": "relaxed structure and formation energy", "method": {"name": "r²SCAN", "program": "our DFT code", "known_error": "On magnetic metals in our tests, it missed measured formation enthalpies by 0.08 eV per atom and volumes by 2% on average. Its competing phases and elements may have used any of our builds. Put on one zero, their energies agreed within 0.13 meV per atom in nine of ten, but about one magnetic run in fifty ended in another state."}, "notes": ["A learned potential took the relaxation's first steps, and DFT finished it. No distortion of lower symmetry was looked for, except any that an order of spins or orbitals brings, so the crystal may be unstable against one.", "The values with spin–orbit coupling rest on a further run, with no atom moved and the spins started along c. All the others leave it out. In our tests on six compounds, our DFT code and VASP differed by 0.01 eV per atom on average in the coupling's effect on the formation energy.", "The hull is built from a list of measured and predicted phases of these elements, in the same method. Most of those were relaxed by a learned potential and then loosely by DFT, which in a few left the potential's cell as it was.", "In our tests the cohesive energies of 22 transition metals missed by 0.4 eV per atom on average, and a compound carries its elements' errors in proportion.", "The states at the Fermi level are averaged over about 0.1 eV.", "A label such as Au1 counts that element's sites, in the structure's order.", "The formation energy is relative to antiferromagnetic δ-Mn (lower in r²SCAN than its usual form) and fcc Au.", "r²SCAN can give a metal moments that are too large, or that the real one lacks, and can choose the wrong order."], "structure": {"cell": {"a": 4.094, "c": 16.212}, "sites": [["Mn", "4e", 0, 0, 0.1271], ["Au", "4c", 0, 0.5, 0], ["Au", "4d", 0, 0.5, 0.25], ["Au", "4e", 0, 0, 0.3764]], "relaxed_in": "r²SCAN", "before_relaxation": {"source": "a calculated one from the Alexandria database", "space_group": "I4/mmm", "cell": {"a": 4.149, "c": 16.152}, "sites": [["Mn", "4e", 0, 0, 0.1269], ["Au", "4c", 0, 0.5, 0], ["Au", "4d", 0, 0.5, 0.25], ["Au", "4e", 0, 0, 0.3761]]}}, "values": {"formation_energy_eV_per_atom": -0.217, "energy_above_hull_meV_per_atom": 20, "cohesive_energy_eV_per_atom": 3.59, "band_gap_eV": 0.0, "states_at_fermi_level_per_eV_per_atom": 0.26, "unenhanced_sommerfeld_coefficient_mJ_per_K2_per_mol_of_atoms": 0.62, "density_g_per_cm3": 15.79, "volume_Å3_per_atom": 16.98, "magnetic_order": "antiferromagnetic", "kind_of_order_is_decided_in_this_method": true, "net_moment_μB_per_formula_unit": 0.0, "formation_energy_with_spin_orbit_eV_per_atom": -0.23, "band_gap_with_spin_orbit_eV": 0.0, "states_at_fermi_level_with_spin_orbit_per_eV_per_atom": 0.28, "dimensions_of_bonding": 3, "is_polar": false, "nearest_neighbours_Å": {"Au–Au": 2.86, "Mn–Au": 2.86}, "neighbours": {"Mn": "12 Au (4 at 2.86 and 8 at 2.90 Å) [cuboctahedron]", "Au1": "8 Au (4 at 2.86 and 4 at 2.89 Å) and 4 Mn at 2.90 Å [cuboctahedron]", "Au2": "4 Mn at 2.86 Å and 8 Au (4 at 2.89 and 4 at 2.90 Å) [cuboctahedron]", "Au3": "8 Au (4 at 2.86 and 4 at 2.90 Å) and 4 Mn at 2.90 Å [cuboctahedron]"}, "lowest_mixture_of_other_formulas": [{"formula": "MnAu4", "space_group": "I4/m", "share_of_atoms": 0.625, "formation_energy_eV_per_atom": -0.199, "structure_is_from": "the Materials Project"}, {"formula": "MnAu2", "space_group": "I4/mmm", "share_of_atoms": 0.375, "formation_energy_eV_per_atom": -0.299, "structure_is_from": "the Materials Project"}], "energy_above_that_mixture_meV_per_atom": 20}, "notes_on_the_results": {"notes": ["Another structure of this formula, one from OQMD in space group Pmmn, lies 10 meV per atom below the crystal. That structure has a formation energy of −0.227 eV per atom and 17.0 Å³ per atom, and is listed with 8 atoms in its primitive cell. On its own mesh of k-points, that structure's gap is zero in r²SCAN.", "Its electrons could fill whole bands, but these overlap the next by at least 1.76 eV."]}, "run_times": {"relaxation_and_ground_state": ["The learned potential PET-OMat, first guess at the structure, which DFT may not use (8 atoms): 9 s on 4 vCPUs (AMD EPYC).", "Our DFT code, r²SCAN single point, 6 runs (8 atoms, spin-polarised): from 10 s (64 k-points) to 30 s (675 k-points) on 4 vCPUs (Intel Xeon), summing to 2.1 min.", "Our DFT code, r²SCAN single point, 7 runs (16 atoms, spin-polarised): from 9 s (196 k-points, light settings) to 48 s (288 k-points, light settings) on 16 vCPUs (Intel Xeon), summing to 2.7 min.", "Our DFT code, r²SCAN relaxation, 2 runs (spin-polarised): 14 s (8 atoms, 400 k-points, 5 steps) and 31 s (16 atoms, 324 k-points, 4 steps) on 16 vCPUs (Intel Xeon).", "Our DFT code, r²SCAN single point with band energies (16 atoms, 324 k-points, bands at 103 k-points, spin-polarised): 52 s on 16 vCPUs (Intel Xeon).", "Our DFT code, r²SCAN single point with density of states (16 atoms, 98 k-points, 784-point k-mesh for the density of states, spin-polarised): 37 s on 16 vCPUs (Intel Xeon).", "Our DFT code, r²SCAN+SOC single point with density of states (16 atoms, 98 k-points, 784-point k-mesh for the density of states): 92 s on 16 vCPUs (Intel Xeon).", "Together these used 1.9 vCPU-hours."]}}